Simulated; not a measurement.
{"formula": "La2O3", "space_group": "P-3m1", "property": "a dopant's or impurity's charge states, levels and formation energy", "of": {"defect": "H on O's site", "site": ["O", "1a", 0, 0, 0]}, "series": ["Guests on O's site in La2O3 (P-3m1)", "H on O's site in different crystals"], "results": {"r²SCAN": {"method": {"name": "r²SCAN supercell at one k-point, searched from several starting structures in PBEsol, corrected for its size, and set against HSE06's band edges, with the energies of the states that are stable or nearly so from a larger supercell of 120 atoms", "program": "VASP 6.6.1 for the supercells and the alignment of the band edges, and our DFT code for the host's permittivities, gap in HSE06 and competing phases, with our own scripts for the search, the relaxations and the size correction", "known_error": "As it's run here, 16 levels of single donors were 0.12 eV from measured ones on average, or 39% of their mean depth. It gave no value for 4 more, which may be the harder ones. The tests of the method as it's run here weren't blind: the calculation, and our rules for which values count, were refined after results on those cases had been seen, though nothing was fitted to them. With earlier builds and no larger supercell, a blind test missed our pass mark on 20 donors, whose depths were 0.15 eV from measured ones on average (75% of the mean depth). Formation energies were checked only for 8 interstitial 3d metals in Si, and were 0.43 eV (16%) from measured ones on average, and mostly too low.", "formation_energies": "They are VASP's, all lowered by 0.12 eV, which is our DFT code's difference from it on single points at a charge of +1, each with its own elements. That is because VASP's PAW files here are lighter."}, "values": {"host_band_gap_in_HSE06_eV": 5.28, "stable_charges": [1, 0], "further_charges_may_be_stable": true, "transition_levels": [{"charges": "+1/0", "above_valence_band_eV": null, "below_conduction_band_eV": null}], "formation_energy_with_fermi_level_at_valence_band_top_eV": {"+1": -3.99, "0": null}, "formation_energy_with_fermi_level_in_mid_gap_eV": -1.34, "growth_for_these_energies": {"favours_the_defect": "most", "chemical_potentials_from_elements_at_0_K_eV": {"H": -1.09, "O": -6.12}, "in_equilibrium_with": ["elemental La", "solid LaH₂ from the Materials Project"]}}, "bader_charges": {"method": "Bader's partition of r²SCAN's density in our DFT code, on VASP's structures and spins, in units of e. They are usually much smaller than formal charges.", "by_the_cell's_charge": {"+1": {"guest": -0.7, "atom_that_it_replaces": -1.44, "nearest_neighbours": [{"element": "La", "count": 6, "mean_charge": 2.07, "in_the_perfect_crystal": 2.09}, {"element": "O", "count": 6, "mean_charge": -1.37, "in_the_perfect_crystal": -1.37}]}}}, "second_code": {"method": "Our DFT code repeated the stable states in r²SCAN as single points on VASP's structures and spins, with its own PAW files and its own energies of the elements. It then searched each for a lower electronic state, with the spin free and the atoms held. The structures, the band edges, any change in a larger supercell and any hydrogen-like estimate are taken from the first calculation, so those aren't checked.", "formation_energy_from_the_elements_in_mid_gap": {"VASP_eV": 3.8, "dft_eV": 3.68, "difference_as_percent": -3.1}, "search_by_charge": {"+1": "It found no state more than 0.05 eV lower."}}}, "HSE06": {"method": {"name": "HSE06 supercell at one k-point, with the atoms relaxed from where r²SCAN left them after a search in PBEsol, and corrected for its size, with r²SCAN's changes of energy in a larger supercell of 120 atoms", "program": "Our DFT code, after the semilocal runs in VASP 6.6.1, with our own scripts for the search, the relaxations and the size correction", "known_error": "As it's run here, 19 levels of single donors were 0.10 eV from measured ones on average, or 32% of their mean depth. It gave no value for 1 more, which may be the harder ones. The tests of the method as it's run here weren't blind: the calculation, and our rules for which values count, were refined after results on those cases had been seen, though nothing was fitted to them. With an earlier build of VASP, no larger supercell and the atoms held, a blind test missed our pass mark on 20 donors, whose depths were 0.13 eV from measured ones on average (59% of the mean depth)."}, "values": {"host_band_gap_eV": 5.23, "stable_charges": [1, 0], "further_charges_may_be_stable": true, "transition_levels": [{"charges": "+1/0", "above_valence_band_eV": 4.86, "below_conduction_band_eV": 0.37, "doubt": "One of its states may have a widely spread carrier, so it is less sure"}]}}, "DD-RSH-CAM": {"method": {"name": "DD-RSH-CAM supercell at one k-point, with the atoms relaxed from where r²SCAN left them after a search in PBEsol, and corrected for its size, with r²SCAN's changes of energy in a larger supercell of 120 atoms", "program": "Our DFT code, after the semilocal runs in VASP 6.6.1, with our own scripts for the search, the relaxations and the size correction", "known_error": "As it's run here, 20 levels of single donors were 0.15 eV from measured ones on average, or 50% of their mean depth, and mostly too deep. The tests of the method as it's run here weren't blind: the calculation, and our rules for which values count, were refined after results on those cases had been seen, though nothing was fitted to them. With an earlier build of VASP, no larger supercell and the atoms held, a blind test missed our pass mark on 17 donors, whose depths were 0.19 eV from measured ones on average (79% of the mean depth)."}, "values": {"host_band_gap_eV": 6.23, "stable_charges": [1, 0], "further_charges_may_be_stable": true, "transition_levels": [{"charges": "+1/0", "above_valence_band_eV": 5.56, "below_conduction_band_eV": 0.67, "doubt": "One of its states may have a widely spread carrier, so it is less sure"}]}}}, "agreement": "The functionals r²SCAN, HSE06 and DD-RSH-CAM agree that this defect can turn positive (a donor level), and that it is stable at a charge of +1 and 0. A level counts here however deep it is, and needn't dope the crystal. Further charges may be stable in each. The one level that can be compared is (+1/0): HSE06 and DD-RSH-CAM put it 93% and 89% of the way up their gaps, and differ by 4% of the gap. Levels that aren't settled in r²SCAN are left out of this comparison, and may differ more. These results aren't independent: the hybrids start from r²SCAN's structures and spins, or from each other's, and try no other charge, and r²SCAN takes HSE06's band edges.", "formation_energy_from_the_elements_in_mid_gap": {"about": "The guest comes from its element at 0 K, and any atom that it replaces returns to its own, so no compound limits their chemical potentials. The Fermi level is in the middle of HSE06's gap, and each method has its own lowest charge there. The elements have r²SCAN's structures and magnetic orders in each method, but for weak moments and moves worth under 0.05 eV, and any change that r²SCAN found in a larger supercell is added in each. Unless it's noted otherwise, the r²SCAN and rev-vdW-DF2 values are VASP's, shifted by our DFT code's difference from it on single points in r²SCAN. The HSE06 value comes from the same code and supercells as its levels, with no dispersion forces. The rev-vdW-DF2 value comes from single points in VASP on r²SCAN's structures and spins, at each charge within 0.5 eV of the lowest in r²SCAN. HSE06's and rev-vdW-DF2's formation energies haven't been checked against measurements.", "r²SCAN": {"program": "VASP, shifted towards our DFT code", "charge": 1, "energy_eV": 3.68}, "HSE06": {"program": "our DFT code", "charge": 1, "energy_eV": 3.35, "by_charge_with_fermi_level_at_valence_band_top_eV": {"+1": 0.73, "0": 5.59}}, "rev-vdW-DF2": {"program": "VASP, shifted towards our DFT code", "charge": 1, "energy_eV": 3.84}, "agreement": {"on_the_sign": "they agree", "spread_eV": 0.49, "spread_as_percent_of_the_mean_size": 14}}, "explaining_quantities": {"about": "These are for the first supercell, and the charges that came out stable, except those whose energy is only an estimate. Each functional relaxes from the last one's structure, and stops once it's predicted to gain under 8 meV more (16 in r²SCAN, after its first step), so distances may be a few hundredths of an Å off its own minimum, or still the last one's. One k-point can split bonds that should be equal, by as much as 6% for a soft centre in a narrow gap, and so a splitting of that size doesn't show a real distortion. A guest's move off its site may be false too. Orbitals are Kohn–Sham ones at the supercell's one k-point, which misses the band edges, and count from that functional's own valence-band top with no correction for the cell's charge, so they aren't transition levels. The nearest atoms needn't all be bonded.", "host_band_edges_on_r²SCAN's_structure_with_the_mean_potentials_aligned": {"r²SCAN": {"valence_band_top_eV": 0.0, "conduction_band_bottom_eV": 4.24}, "HSE06": {"valence_band_top_eV": -0.69, "conduction_band_bottom_eV": 4.59}}, "host_static_permittivity_in_r²SCAN_principal_values": [26.0, 26.0, 26.7], "r²SCAN": {"moments_and_shares": "within VASP's atomic spheres", "nearest_atoms_of_the_replaced_atom_Å": {"La": [2.73, 2.73, 2.73, 2.73, 2.73, 2.73], "O": [3.14, 3.14, 3.14, 3.14, 3.14, 3.14]}, "by_charge": {"+1": {"nearest_atoms_Å": {"La": [2.81, 2.81, 2.81, 2.81, 2.81, 2.82], "O": [3.06, 3.06, 3.06, 3.06, 3.07, 3.07]}, "guest_off_its_site_Å": 0.0, "largest_move_of_a_host_atom_Å": 0.09, "the_cell's_moment_μB": 0, "highest_filled_orbital": {"eV": -0.04, "percent_on_the_guest": 2}, "lowest_empty_orbital": {"eV": 4.34, "percent_on_the_guest": 0}}}}, "HSE06": {"moments_and_shares": "Hirshfeld's and Voronoi's, in our DFT code", "nearest_atoms_of_the_replaced_atom_Å": {"La": [2.73, 2.73, 2.73, 2.73, 2.73, 2.73], "O": [3.14, 3.14, 3.14, 3.14, 3.14, 3.14]}, "by_charge": {"+1": {"nearest_atoms_Å": {"La": [2.82, 2.83, 2.82, 2.83, 2.83, 2.83], "O": [3.06, 3.06, 3.06, 3.06, 3.07, 3.06]}, "guest_off_its_site_Å": 0.0, "largest_move_of_a_host_atom_Å": 0.1, "the_cell's_moment_μB": 0, "highest_filled_orbital": {"eV": 0.0, "percent_on_the_guest": 8}, "lowest_empty_orbital": {"eV": 5.41, "percent_on_the_guest": 1}}, "0": {"nearest_atoms_Å": {"La": [2.81, 2.81, 2.83, 2.83, 2.86, 2.86], "O": [3.01, 3.01, 3.06, 3.06, 3.06, 3.06]}, "guest_off_its_site_Å": 0.0, "largest_move_of_a_host_atom_Å": 0.15, "the_cell's_moment_μB": 1, "moment_on_the_guest_μB": 0.0, "highest_filled_orbital": {"eV": 4.13, "percent_on_the_guest": 0}, "lowest_empty_orbital": {"eV": 5.34, "percent_on_the_guest": 0}}, "-1": {"is_settled": false, "nearest_atoms_Å": {"La": [2.79, 2.79, 2.84, 2.84, 2.88, 2.89], "O": [2.98, 2.98, 3.05, 3.05, 3.07, 3.07]}, "guest_off_its_site_Å": 0.0, "largest_move_of_a_host_atom_Å": 0.21, "the_cell's_moment_μB": 0, "highest_filled_orbital": {"eV": 4.29, "percent_on_the_guest": 1}, "lowest_empty_orbital": {"eV": 5.43, "percent_on_the_guest": 1}}}}, "DD-RSH-CAM": {"moments_and_shares": "Hirshfeld's and Voronoi's, in our DFT code", "nearest_atoms_of_the_replaced_atom_Å": {"La": [2.73, 2.73, 2.73, 2.73, 2.73, 2.73], "O": [3.14, 3.14, 3.14, 3.14, 3.14, 3.14]}, "by_charge": {"+1": {"nearest_atoms_Å": {"La": [2.83, 2.83, 2.83, 2.83, 2.83, 2.83], "O": [3.07, 3.07, 3.07, 3.07, 3.07, 3.07]}, "guest_off_its_site_Å": 0.0, "largest_move_of_a_host_atom_Å": 0.1, "the_cell's_moment_μB": 0, "highest_filled_orbital": {"eV": 0.02, "percent_on_the_guest": 14}, "lowest_empty_orbital": {"eV": 6.44, "percent_on_the_guest": 1}}, "0": {"nearest_atoms_Å": {"La": [2.81, 2.82, 2.84, 2.84, 2.87, 2.87], "O": [3.01, 3.01, 3.07, 3.07, 3.07, 3.07]}, "guest_off_its_site_Å": 0.0, "largest_move_of_a_host_atom_Å": 0.15, "the_cell's_moment_μB": 1, "moment_on_the_guest_μB": 0.0, "highest_filled_orbital": {"eV": 4.48, "percent_on_the_guest": 0}, "lowest_empty_orbital": {"eV": 6.35, "percent_on_the_guest": 0}}, "-1": {"is_settled": false, "nearest_atoms_Å": {"La": [2.8, 2.8, 2.85, 2.85, 2.89, 2.9], "O": [2.98, 2.98, 3.05, 3.05, 3.07, 3.07]}, "guest_off_its_site_Å": 0.0, "largest_move_of_a_host_atom_Å": 0.2, "the_cell's_moment_μB": 0, "highest_filled_orbital": {"eV": 4.63, "percent_on_the_guest": 1}, "lowest_empty_orbital": {"eV": 6.48, "percent_on_the_guest": 1}}}}}, "structure": {"host": {"relaxed_in": "r²SCAN", "relaxed_by": "our DFT code", "cell": {"a": 3.935, "c": 6.127}, "sites": [["La", "2d", "1/3", "2/3", 0.2462], ["O", "1a", 0, 0, 0], ["O", "2d", "1/3", "2/3", 0.6461]], "starting_structure": "a calculated one from the Materials Project"}, "defect_in_r²SCAN": {"supercell_vectors_Å": [[7.871, 0.0, -6.127], [-3.935, 6.816, -6.127], [3.935, 6.816, 6.127]], "the_16_nearest_atoms_from_the_guest_by_charge_Å": {"+1": [["La", 2.03, -1.19, 1.53], ["La", 0.01, 2.35, 1.53], ["La", -0.02, -2.35, -1.54], ["La", -2.03, 1.19, -1.53], ["La", -2.05, -1.17, 1.53], ["La", 2.05, 1.17, -1.54], ["O", 1.92, 1.1, 2.12], ["O", 1.91, -1.11, -2.12], ["O", -1.92, -1.09, -2.12], ["O", -0.02, -2.21, 2.12], ["O", -1.92, 1.12, 2.12], ["O", 0.01, 2.22, -2.12], ["O", 3.93, -0.01, 0.01], ["O", 1.97, 3.4, -0.01], ["O", 1.96, -3.41, -0.01], ["O", -1.96, 3.41, 0.01]]}}}, "notes": {"on all the methods": ["Charges from +1 to −1 were calculated, in a supercell of 60 atoms whose images lie 10.0 Å apart. There, at one mean-value k-point, away from Γ, VASP relaxed 60 defect structures with PBEsol, and then, with r²SCAN, the best at each charge that the defect held. A relaxation stops, often at its first step in the second functional, once it is predicted to gain under 4 meV more in the first or 8 meV in the second (16 after its first step), and that gain is counted. One that runs out of steps may have up to 50 meV left. The size correction (after Kumagai and Oba) uses a static permittivity of 26 to 27 by axis. Of the structures in PBEsol, 28 began from random distortions on the reported site, at charges of +1, 0 and −1, and eight of these came to no usable end. Where PBEsol left other forms near the best there, the lowest few were relaxed in r²SCAN too. That stage found no clearly lower state that is counted. Each of two sites of O had its own search through the charges. The numbers here are for the site O1, on which the defect costs least in PBEsol at a charge of +1.", "Much of the conduction-band bottom lies on La, whose 4f levels r²SCAN misplaces, so the defect's levels are less sure than usual. At a charge of −1 the extra electrons spread widely from each of the search's usual starting structures that settled in PBEsol, whose conduction band lies too low. So four distorted starting structures were relaxed again at a k-point where that band lies 0.05 eV higher. None gave a settled structure with those electrons localised in the gap. A DX centre isn't ruled out.", "The levels on the other site are only for information, and are from r²SCAN's energies in the first supercell, counted from HSE06's valence-band top. On O2 it costs 0.09 eV more in mid-gap, and has (+1/−2) unsettled at 4.72 eV; (−2/−3) at 4.96 eV. So a lower state on another site may have been missed.", "Only the nearest neighbours are listed, so longer bonds may be left out.", "An element's sites are numbered in the order in which the structure lists them.", "Every value leaves out spin–orbit coupling, which in r²SCAN hardly changes the host's gap.", "The host was relaxed with its symmetry kept. On a coarser k-mesh that both codes took, VASP's gap with the supercell's PAW files differs from our DFT code's in HSE06 by +0.012 eV (+0.2%), and in DD-RSH-CAM by +0.013 eV (+0.2%).", "DD-RSH-CAM's share of exact exchange comes from the electronic permittivity in r²SCAN, and wasn't made self-consistent. Fitted to the screening in the random-phase approximation on r²SCAN's bands, its inverse range is 1.44 Å⁻¹.", "The search can still miss a lower structure. In 91 settled defects of a random sample, twelve further random starting structures at each charge that they held lowered the least energy at some Fermi level by over 0.1 eV in 11, in r²SCAN's first supercell. The median of those falls was 0.4 eV (17% of the gap), and the largest 1.9 eV. Counting unstable charges too, 27 of 424 states fell by over 0.1 eV. This record's values include no such further random structures.", "To scale any error here, 0.1 eV is 1.9% of this crystal's gap in HSE06. The tests and other runs of ours that the methods' notes cite mostly used earlier builds of the programs."], "on r²SCAN": ["Aligned by the mean electrostatic potential, HSE06's valence-band top lies 0.69 eV below r²SCAN's, and its conduction-band bottom 0.35 eV above r²SCAN's, whose gap is 4.24 eV with the supercell's settings. Unless it is said below, a deep level stays put while those edges move, so its depth changes by that edge's shift.", "With r²SCAN, VASP also relaxed the states that are stable or nearly so in a larger supercell, of 120 atoms whose images lie 13.6 Å apart, and corrected them likewise. That changed their energies by +0.04 eV at +1. The results include those changes, while the structures are the first cell's. Any other charge takes the change of the nearest one that was repeated. Counting from the valence-band top, the first cell alone gave (+1/0) not settled.", "The level (+1/0) isn't settled: at a charge of 0, the search for a trapped electron found, as its lowest, one that has at most a quarter of its orbital on any one atom, and whose depth this method can't give. It isn't known whether the defect can turn negative.", "At a charge of +1, it has 6 La at 2.81 Å and 6 O at 3.06 Å, where O had 6 La at 2.73 Å and 6 O at 3.14 Å.", "These further numbers aren't settled. A state at a charge of 0 isn't counted, since a carrier might trap itself more deeply. If it is counted, then by r²SCAN's own states, at +1, 0 and −1, (+1/0) lies 0.50 eV below the conduction-band bottom. At a charge of 0 the search for a trapped electron found one that is bound by 0.54 eV, but only 14% of it lies on its leading atom. The distortion that traps the electron costs 0.86 eV, so that its light would peak at 3.88 eV.", "These numbers aren't settled, and are only for information. With the Fermi level at the valence-band top, the formation energy came out at 1.27 eV or less at a charge of 0. A bound isn't a run's energy, but that of the next charge with a weakly bound carrier added.", "H₂ and O₂ are taken as no richer than at 1000 K and 1 bar, and all else is at 0 K. With the Fermi level less than 3.99 eV above the valence-band top its energy is below zero, so it would form until it had pushed the Fermi level back.", "HSE06 often makes so wide a gap too narrow, by a few tenths of an eV or, in the widest, by over 2 eV, so levels may lie further from one edge or both than is given, and one just inside the true gap may be missed. The edges' error also passes into the formation energies of charged states, and of those with a shallow or localised carrier.", "The chemical potentials rest on energies at 0 K in r²SCAN, by our DFT code, of the elements, the host and any competing phases, each relaxed within its symmetry and searched for lower magnetic states in small cells. Those phases were picked from lists of known and predicted crystals by earlier calculations and learned potentials' estimates, so one may have been missed. Unmeasured cells that seem to be only the host with a little of the guest weren't counted."], "on HSE06": ["Our DFT code then relaxed the perfect cell and three of the defect's structures in HSE06, on the same lattice. The perfect cell's atoms moved by up to 0.01 Å, which gained 0.01 eV, and the defect's structures were given the same moves beforehand. The valence-band top and the gap of 5.23 eV are HSE06's by our DFT code for the crystal's own cell, whose atoms were relaxed likewise, but on a k-mesh and with its symmetry kept. That narrowed the gap by 0.05 eV.", "A carrier that is widely spread in r²SCAN isn't shown to be localised in the hybrid. Such an electron's level is less sure.", "A charge of −1 isn't counted, since its last carriers may belong to the host, and stay near the defect only in so small a cell. But it may be a real state of the defect.", "At each structure's end our DFT code searched for a lower electronic state, with the net spin free. The atoms were held in that search, so it can miss a state that is lower only once they have moved. For the states that count it found none more than 0.03 eV lower.", "With r²SCAN, VASP also relaxed the states that are stable or nearly so in a larger supercell, of 120 atoms whose images lie 13.6 Å apart, and corrected them likewise. That changed their energies by +0.04 eV at +1. HSE06 wasn't run in that cell, and its energies at those charges are given the same changes. Any other charge takes the change of the nearest one that was repeated.", "As the Fermi level rises through the gap, the defect's charge seems to go from +1 to 0, then −1. (+1/0) lies 4.86 eV above the valence-band top and 0.37 eV below the conduction-band bottom. (0/−1) isn't settled, and came out 4.92 eV above the valence-band top and 0.31 eV below the conduction-band bottom.", "Counting from the valence-band top, the study from r²SCAN's energies, in HSE06's gap of 5.28 eV on r²SCAN's structure, has (+1/0) not settled.", "At a charge of +1, it has 6 La at 2.83 Å and 6 O at 3.06 Å, where O had 6 La at 2.73 Å and 6 O at 3.14 Å. At a charge of 0, with one unpaired electron and 71% of the atoms' spin on six La, it has 6 La at 2.81 to 2.86 Å and 6 O at 3.01 to 3.06 Å, where O had 6 La at 2.73 Å and 6 O at 3.14 Å. At a charge of −1, it has 6 La at 2.79 to 2.89 Å and 6 O at 2.98 to 3.07 Å, where O had 6 La at 2.73 Å and 6 O at 3.14 Å.", "The defect's own relaxation in HSE06 gained 0.03 eV at +1, 0.01 eV at 0 and 0.03 eV at −1. At a charge of 0 the hybrid started from a structure that may spread the electron too far in so polar a crystal, so its level may be deeper.", "The following capture's numbers are only for information, and aren't settled, since a carrier has a wide orbital, which so small a cell confines. At a charge of 0 the defect can capture a hole from the valence-band top, which frees 4.86 eV. The atoms then move, by 2.7 amu^½ Å in mass-weighted distance, and give 0.94 eV to phonons, so the emission peaks at 3.92 eV. Of that relaxation, 0.30 eV is the correction for the cell's size, mostly for the ions' polarisation beyond it. The motion and its forces are only those within the cell. By the forces that set off that motion, the phonons' mean energy is 52 meV, and so the Huang–Rhys factor is 18. That makes the band 0.52 eV wide at half its height in the cold, and 0.60 eV at 300 K. The two states' parabolas cross 4.1 eV up, which is the classical barrier to capture without light. Any error in HSE06's gap passes into these energies.", "HSE06 often makes so wide a gap too narrow, by a few tenths of an eV or, in the widest, by over 2 eV, so levels may lie further from one edge or both than is given, and one just inside the true gap may be missed."], "on DD-RSH-CAM": ["Our DFT code then relaxed the perfect cell and three of the defect's structures in DD-RSH-CAM, on the same lattice. The perfect cell's atoms moved by up to 0.01 Å, which gained 0.03 eV, and the defect's structures were given the same moves beforehand. The valence-band top and the gap of 6.23 eV are DD-RSH-CAM's by our DFT code for the crystal's own cell, whose atoms were relaxed likewise, but on a k-mesh and with its symmetry kept. That narrowed the gap by 0.07 eV. DD-RSH-CAM's share of exact exchange falls from 100% at short range to 22% at long range, which is the inverse of the crystal's electronic permittivity, and is half way between at 0.3 Å.", "A carrier that is widely spread in r²SCAN isn't shown to be localised in the hybrid. Such an electron's level is less sure.", "A charge of −1 isn't counted, since its last carriers may belong to the host, and stay near the defect only in so small a cell. But it may be a real state of the defect.", "At each structure's end our DFT code searched for a lower electronic state, with the net spin free. The atoms were held in that search, so it can miss a state that is lower only once they have moved. For the states that count it found none more than 0.03 eV lower.", "With r²SCAN, VASP also relaxed the states that are stable or nearly so in a larger supercell, of 120 atoms whose images lie 13.6 Å apart, and corrected them likewise. That changed their energies by +0.04 eV at +1. DD-RSH-CAM wasn't run in that cell, and its energies at those charges are given the same changes. Any other charge takes the change of the nearest one that was repeated.", "As the Fermi level rises through the gap, the defect's charge seems to go from +1 to 0, then −1. (+1/0) lies 5.56 eV above the valence-band top and 0.67 eV below the conduction-band bottom. (0/−1) isn't settled, and came out 5.61 eV above the valence-band top and 0.63 eV below the conduction-band bottom.", "Counting from the valence-band top, the study from r²SCAN's energies, in HSE06's gap of 5.3 eV, has (+1/0) not settled.", "At a charge of +1, it has 6 La at 2.83 Å and 6 O at 3.07 Å, where O had 6 La at 2.73 Å and 6 O at 3.14 Å. At a charge of 0, with one unpaired electron and 70% of the atoms' spin on six La, it has 6 La at 2.81 to 2.87 Å and 6 O at 3.01 to 3.07 Å, where O had 6 La at 2.73 Å and 6 O at 3.14 Å. At a charge of −1, it has 6 La at 2.80 to 2.90 Å and 6 O at 2.98 to 3.07 Å, where O had 6 La at 2.73 Å and 6 O at 3.14 Å.", "The defect's own relaxation in DD-RSH-CAM gained 0.04 eV at +1, 0.01 eV at 0 and 0.04 eV at −1. At a charge of 0 the hybrid started from a structure that may spread the electron too far in so polar a crystal, so its level may be deeper.", "The following capture's numbers are only for information, and aren't settled, since a carrier has a wide orbital, which so small a cell confines. At a charge of 0 the defect can capture a hole from the valence-band top, which frees 5.56 eV. The atoms then move, by 2.8 amu^½ Å in mass-weighted distance, and give 1.01 eV to phonons, so the emission peaks at 4.55 eV. Of that relaxation, 0.30 eV is the correction for the cell's size, mostly for the ions' polarisation beyond it. The motion and its forces are only those within the cell. By the forces that set off that motion, the phonons' mean energy is 53 meV, and so the Huang–Rhys factor is 19. That makes the band 0.55 eV wide at half its height in the cold, and 0.62 eV at 300 K. The two states' parabolas cross 5.1 eV up, which is the classical barrier to capture without light. Any error in DD-RSH-CAM's gap passes into these energies.", "In our tests on oxides of Zn, Cd or main-group metals, DD-RSH-CAM's gap was usually wider than the measured one, in nine of them by 0.7 eV on average. So this gap may be too wide, and levels may lie nearer one edge or both than is given."]}, "run_times": ["HSE06 single point, with a search for lower states, in our DFT code (60 atoms): 14 s on one H200.", "HSE06 relaxation, with a search for lower states, in our DFT code (60 atoms): 13 s on one H200.", "HSE06 band edges of the host in our DFT code (5 atoms): 12 s on 16 vCPUs (AMD EPYC).", "HSE06 relaxation of the host's own cell in our DFT code (5 atoms): 23 s on 8 vCPUs (AMD EPYC).", "HSE06 band edges of the host in our DFT code (5 atoms): 26 s on 8 vCPUs (AMD EPYC).", "HSE06 relaxation, with a search for lower states, in our DFT code, 3 runs (60 atoms): 309 to 1,448 s each on 8 vCPUs (AMD EPYC, Intel Xeon).", "DD-RSH-CAM single point, with a search for lower states, in our DFT code (60 atoms): 18 s on one H200.", "DD-RSH-CAM relaxation, with a search for lower states, in our DFT code (60 atoms): 15 s on one H200.", "DD-RSH-CAM band edges of the host in our DFT code (5 atoms): 14 s on 16 vCPUs (AMD EPYC).", "DD-RSH-CAM relaxation of the host's own cell in our DFT code (5 atoms): 40 s on 8 vCPUs (Intel Xeon).", "DD-RSH-CAM band edges of the host in our DFT code (5 atoms): 98 s on 8 vCPUs (Intel Xeon).", "DD-RSH-CAM relaxation, with a search for lower states, in our DFT code, 3 runs (60 atoms): 748 to 2,994 s each on 8 vCPUs (AMD EPYC, Intel Xeon).", "HSE06 single point, with a search for lower states, in our DFT code (60 atoms): 114 s on 8 vCPUs (AMD EPYC).", "DD-RSH-CAM single point, with a search for lower states, in our DFT code (60 atoms): 184 s on 8 vCPUs (AMD EPYC).", "HSE06 single point of a reference in our DFT code, 2 runs (2 atoms): 5 to 10 s each on 8 vCPUs (AMD EPYC).", "r²SCAN single point, with a search for lower states, in our DFT code, 2 runs (60 atoms): 66 to 95 s each on 8 vCPUs (Intel Xeon).", "r²SCAN single point of a reference in our DFT code, 2 runs (2 atoms): 4 to 9 s each on 8 vCPUs (AMD EPYC)."]}